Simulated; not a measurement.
{"formula": "(H3O)C2O2Cl2F·5H2O", "space_group": "P-1", "property": "electric field gradients and quadrupole couplings", "method": {"name": "r²SCAN+rVV10", "program": "dft", "known_error": "In our tests on 74 crystals, 83 quadrupole couplings of various elements lay typically 10% from the measured ones, and within 25% four times in five, though small ones can be far off."}, "notes": ["The gradients are for atoms at rest. Vzz is the tensor's principal value of largest size. A coupling is the size of eQVzz/h, for the isotope's tabulated quadrupole moment Q (Stone, IAEA, INDC(NDS)-0833, 2021). A site's number counts its element's sites in the structure's order.", "Our tests had no ²H. Where water or a CH₃, NH₃ or NH₄ group turns, a measured coupling is an average, and can be far smaller.", "The remaining notes are on the crystal's structure and ground state.", "In a crystal of molecules, the gap in r²SCAN+rVV10 was typically 35 to 45% narrower than by G₀W₀ in our tests."], "caution": "Some of these results are doubtful; see the notes after them.", "values": {"sites": {"C1": {"Vzz_1e21_V_per_m2": -3.65, "asymmetry": 0.39}, "C2": {"Vzz_1e21_V_per_m2": 3.23, "asymmetry": 0.13}, "H1": {"Vzz_1e21_V_per_m2": 3.18, "asymmetry": 0.11, "isotope": "2H", "quadrupole_coupling_size_MHz": 0.22, "highest_NQR_line_MHz": 0.171}, "H2": {"Vzz_1e21_V_per_m2": 3.21, "asymmetry": 0.12, "isotope": "2H", "quadrupole_coupling_size_MHz": 0.222, "highest_NQR_line_MHz": 0.173}, "H3": {"Vzz_1e21_V_per_m2": 3.22, "asymmetry": 0.12, "isotope": "2H", "quadrupole_coupling_size_MHz": 0.222, "highest_NQR_line_MHz": 0.173}, "H4": {"Vzz_1e21_V_per_m2": 2.83, "asymmetry": 0.12, "isotope": "2H", "quadrupole_coupling_size_MHz": 0.196, "highest_NQR_line_MHz": 0.152}, "H5": {"Vzz_1e21_V_per_m2": 3.34, "asymmetry": 0.11, "isotope": "2H", "quadrupole_coupling_size_MHz": 0.231, "highest_NQR_line_MHz": 0.18}, "H6": {"Vzz_1e21_V_per_m2": 3.09, "asymmetry": 0.12, "isotope": "2H", "quadrupole_coupling_size_MHz": 0.214, "highest_NQR_line_MHz": 0.167}, "H7": {"Vzz_1e21_V_per_m2": 3.04, "asymmetry": 0.13, "isotope": "2H", "quadrupole_coupling_size_MHz": 0.21, "highest_NQR_line_MHz": 0.164}, "H8": {"Vzz_1e21_V_per_m2": 3.13, "asymmetry": 0.11, "isotope": "2H", "quadrupole_coupling_size_MHz": 0.217, "highest_NQR_line_MHz": 0.168}, "H9": {"Vzz_1e21_V_per_m2": 0.56, "asymmetry": 0.61, "isotope": "2H", "quadrupole_coupling_size_MHz": 0.039, "highest_NQR_line_MHz": 0.035}, "H10": {"Vzz_1e21_V_per_m2": 3.02, "asymmetry": 0.12, "isotope": "2H", "quadrupole_coupling_size_MHz": 0.209, "highest_NQR_line_MHz": 0.163}, "H11": {"Vzz_1e21_V_per_m2": 2.48, "asymmetry": 0.16, "isotope": "2H", "quadrupole_coupling_size_MHz": 0.171, "highest_NQR_line_MHz": 0.135}, "H12": {"Vzz_1e21_V_per_m2": 2.27, "asymmetry": 0.17, "isotope": "2H", "quadrupole_coupling_size_MHz": 0.157, "highest_NQR_line_MHz": 0.125}, "H13": {"Vzz_1e21_V_per_m2": 3.29, "asymmetry": 0.1, "isotope": "2H", "quadrupole_coupling_size_MHz": 0.227, "highest_NQR_line_MHz": 0.176}, "O1": {"Vzz_1e21_V_per_m2": -12.2, "asymmetry": 0.62, "isotope": "17O", "quadrupole_coupling_size_MHz": 7.53, "highest_NQR_line_MHz": 2.12}, "O2": {"Vzz_1e21_V_per_m2": -11.7, "asymmetry": 0.88, "isotope": "17O", "quadrupole_coupling_size_MHz": 7.23, "highest_NQR_line_MHz": 1.95}, "O3": {"Vzz_1e21_V_per_m2": -11.8, "asymmetry": 0.88, "isotope": "17O", "quadrupole_coupling_size_MHz": 7.28, "highest_NQR_line_MHz": 1.96}, "O4": {"Vzz_1e21_V_per_m2": -11.6, "asymmetry": 0.73, "isotope": "17O", "quadrupole_coupling_size_MHz": 7.18, "highest_NQR_line_MHz": 1.99}, "O5": {"Vzz_1e21_V_per_m2": -10.9, "asymmetry": 0.82, "isotope": "17O", "quadrupole_coupling_size_MHz": 6.75, "highest_NQR_line_MHz": 1.84}, "O6": {"Vzz_1e21_V_per_m2": -11.7, "asymmetry": 0.78, "isotope": "17O", "quadrupole_coupling_size_MHz": 7.21, "highest_NQR_line_MHz": 1.98}, "O7": {"Vzz_1e21_V_per_m2": -11.6, "asymmetry": 0.89, "isotope": "17O", "quadrupole_coupling_size_MHz": 7.18, "highest_NQR_line_MHz": 1.93}, "O8": {"Vzz_1e21_V_per_m2": -12.0, "asymmetry": 0.39, "isotope": "17O", "quadrupole_coupling_size_MHz": 7.42, "highest_NQR_line_MHz": 2.16}, "Cl1": {"Vzz_1e21_V_per_m2": 38.0, "asymmetry": 0.06, "Vzz_axis": "towards a neighbouring C", "isotope": "35Cl", "quadrupole_coupling_size_MHz": 75.0, "highest_NQR_line_MHz": 37.5}, "Cl2": {"Vzz_1e21_V_per_m2": 37.1, "asymmetry": 0.04, "Vzz_axis": "towards a neighbouring C", "isotope": "35Cl", "quadrupole_coupling_size_MHz": 73.2, "highest_NQR_line_MHz": 36.6}, "F": {"Vzz_1e21_V_per_m2": 28.7, "asymmetry": 0.05}}}, "structure": {"cell": {"a": 8.389, "b": 8.762, "c": 8.677, "alpha": 90.42, "beta": 61.37, "gamma": 69.73}, "sites": [["C", "2i", 0.1103, 0.1521, 0.209], ["C", "2i", 0.2048, 0.9612, 0.1969], ["H", "2i", 0.021, 0.5746, 0.2355], ["H", "2i", 0.1449, 0.0497, 0.6906], ["H", "2i", 0.1587, 0.6712, 0.1751], ["H", "2i", 0.2794, 0.1499, 0.6178], ["H", "2i", 0.2908, 0.383, 0.5186], ["H", "2i", 0.2985, 0.3791, 0.6987], ["H", "2i", 0.3032, 0.4438, 0.2509], ["H", "2i", 0.3076, 0.4537, 0.9461], ["H", "2i", 0.3621, 0.9773, 0.7231], ["H", "2i", 0.4801, 0.4606, 0.2537], ["H", "2i", 0.4824, 0.0212, 0.1954], ["H", "2i", 0.5072, 0.1976, 0.2227], ["H", "2i", 0.4958, 0.2944, 0.8124], ["O", "2i", 0.1099, 0.8791, 0.1979], ["O", "2i", 0.1616, 0.558, 0.1684], ["O", "2i", 0.2362, 0.3524, 0.6362], ["O", "2i", 0.2847, 0.0352, 0.626], ["O", "2i", 0.3649, 0.9119, 0.1941], ["O", "2i", 0.4012, 0.3917, 0.2876], ["O", "2i", 0.4056, 0.4046, 0.8175], ["O", "2i", 0.4248, 0.928, 0.81], ["Cl", "2i", 0.0391, 0.7953, 0.8884], ["Cl", "2i", 0.0312, 0.7507, 0.5583], ["F", "2i", 0.2537, 0.2102, 0.1259]], "relaxed_in": "r²SCAN+rVV10", "starting_structure": "a calculated one from the Materials Project"}, "ground_state": {"method": "r²SCAN+rVV10", "program": "dft", "energy_above_hull_meV_per_atom": 96, "magnetic_order": "none"}, "notes_on_the_results": {"notes": ["By Löwdin's projections, Cl1's p orbital along the axis of Vzz holds 1.24 electrons, and the two across it 1.94 each on average; Cl2's p orbital along the axis of Vzz holds 1.25 electrons, and the two across it 1.94 each on average. These counts move charge from anions to cations, so they compare only between sites with like neighbours, and to about 0.03 electron. In our tests such counts followed large changes of a gradient, but not always those of about 10%.", "Where the asymmetry is near 1, Vzz's sign and axis say little."]}, "run_times": {"this_property": ["r²SCAN+rVV10 single point with electric field gradients (52 atoms, 90 k-points): 14 s on 16 vCPUs (AMD EPYC).", "r²SCAN+rVV10 single point (52 atoms, 90 k-points): 52 s on 16 vCPUs (Intel Xeon).", "Together these used 18 vCPU-minutes."]}}